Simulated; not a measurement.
{"formula": "IrZn4", "space_group": "I4/m", "property": "relaxed structure and formation energy", "method": {"name": "r²SCAN", "program": "dft", "known_error": "On alloys and other crystals with few anions or none in our tests, it missed measured formation enthalpies by 0.05 eV per atom and volumes by 1.5% on average. Its competing phases and elements may have used any of our builds. Put on one zero, their energies agreed within 0.13 meV per atom in nine of ten, but about one magnetic run in fifty ended in another state."}, "notes": ["A learned potential took the relaxation's first steps, and DFT finished it. No distortion of lower symmetry was looked for, except any that an order of spins or orbitals brings, so the crystal may be unstable against one.", "The values with spin–orbit coupling rest on a further run, with no atom moved. All the others leave it out.", "The hull is built from a list of measured and predicted phases of these elements, in the same method. Most of those were relaxed by a learned potential and then loosely by DFT, which in a few left the potential's cell as it was.", "In our tests the cohesive energies of 22 transition metals missed by 0.4 eV per atom on average, and a compound carries its elements' errors in proportion.", "The states at the Fermi level are averaged over about 0.1 eV.", "The formation energy is relative to fcc Ir and hcp Zn."], "caution": "Some of these results are doubtful; see the notes after them.", "structure": {"cell": {"a": 6.052, "c": 3.755}, "sites": [["Ir", "2a", 0, 0, 0], ["Zn", "8h", 0.2057, 0.3952, 0]], "relaxed_in": "r²SCAN", "before_relaxation": {"source": "a calculated one from the Alexandria database", "space_group": "I4/m", "cell": {"a": 6.165, "c": 3.765}, "sites": [["Ir", "2a", 0, 0, 0], ["Zn", "8h", 0.2054, 0.3949, 0]]}}, "values": {"formation_energy_eV_per_atom": -0.212, "energy_above_hull_meV_per_atom": 38, "cohesive_energy_eV_per_atom": 2.81, "band_gap_eV": 0.0, "states_at_fermi_level_per_eV_per_atom": 0.31, "unenhanced_sommerfeld_coefficient_mJ_per_K2_per_mol_of_atoms": 0.72, "density_g_per_cm3": 10.96, "volume_Å3_per_atom": 13.75, "magnetic_order": "none", "formation_energy_with_spin_orbit_eV_per_atom": -0.204, "band_gap_with_spin_orbit_eV": 0.0, "states_at_fermi_level_with_spin_orbit_per_eV_per_atom": 0.31, "dimensions_of_bonding": 3, "is_polar": false, "nearest_neighbours_Å": {"Zn–Zn": 2.63, "Ir–Zn": 2.66}, "neighbours": {"Ir": "12 Zn (8 at 2.66 and 4 at 2.70 Å) [cuboctahedron]", "Zn": "9 Zn at 2.63 to 2.79 Å and 3 Ir (2 at 2.66 and 1 at 2.70 Å) [cuboctahedron]"}, "shortest_distances_of_other_pairs_Å": {"Ir–Ir": 3.75}, "lowest_mixture_of_other_formulas": [{"formula": "Ir3Zn10", "space_group": "Cm", "share_of_atoms": 0.6, "formation_energy_eV_per_atom": -0.266, "structure_is_by_analogy": true}, {"formula": "Ir2Zn11", "space_group": "I-43m", "share_of_atoms": 0.4, "formation_energy_eV_per_atom": -0.225, "structure_is_from": "the Materials Project"}], "energy_above_that_mixture_meV_per_atom": 38}, "notes_on_the_results": {"notes": ["Another structure of this formula, one built by analogy with a form of LiZn₄, in space group C2/c, lies 38 meV per atom below the crystal. That structure has a formation energy of −0.250 eV per atom and 13.8 Å³ per atom, and is listed with 10 atoms in its primitive cell. On its own mesh of k-points, that structure's gap is zero in r²SCAN.", "The relaxed crystal is itself among the listed phases, one from Alexandria.", "No lower state came from starting with parallel or opposed spins."]}, "run_times": {"relaxation_and_ground_state": ["The learned potential PET-MAD, first guess at the structure, which DFT may not use (5 atoms): 14 s on 4 vCPUs (Intel Xeon).", "r²SCAN single point, 10 runs: from 4 s (5 atoms, 500 k-points, light settings) to 46 s (10 atoms, 324 k-points, spin-polarised, light settings) on 4 vCPUs, summing to 2.1 min.", "r²SCAN relaxation, 2 runs (5 atoms): 10 s (648 k-points, 6 steps) and 12 s (1,296 k-points, 5 steps) on 4 vCPUs (AMD EPYC 9R45).", "r²SCAN single point with band energies (5 atoms, 768 k-points, bands at 411 k-points): 14 s on 4 vCPUs (Intel Xeon Platinum 8488C).", "r²SCAN single point with density of states (5 atoms, 360 k-points, 2,880-point k-mesh for the density of states): 47 s on 4 vCPUs (AMD EPYC 7R43).", "r²SCAN+SOC single point with density of states (5 atoms, 360 k-points, 2,880-point k-mesh for the density of states): 59 s on 4 vCPUs (Intel Xeon Platinum 8488C).", "Together these used 19 vCPU-minutes."]}}